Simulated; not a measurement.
{"material": "TiH₂ on SiGe(110)", "family": "metallic compounds on silicon and germanium", "design": {"semiconductor": "SiGe", "face": "(110)", "contact": "TiH2"}, "name": "TiH₂ on SiGe(110)", "semiconductor": "SiGe", "semiconductor_face": "(110)", "contact": "TiH2", "contact_structure": "relaxed from COD 2310984", "contact_space_group": "I4/mmm", "spin": "none, so any magnetic order is left out", "terminating_element": null, "segregated_element": null, "method": "Periodic cells of alternating semiconductor and contact, each with two interfaces and its own orientation of the contact, which takes the strain. The learned potential PET-MAD chose each cell's endings and arrangement. Our DFT code then relaxed all but the semiconductor's middle in r²SCAN (PAW, 480 eV). A barrier joins r²SCAN's Fermi level to the bulk's HSE06 band edges through the electrostatic potential in that middle, with spin–orbit coupling in the valence edge. It and the interface energy are means of the cell's two interfaces. The interface energy is against the bulk semiconductor and the strained contact, whose strain energy is the learned potential's, at the chemical potentials given, which are in the middle of any range that is left free, and against the pure element for any added atoms. That with no reservoir has each cell at the potentials that favour it least, of those that the two crystals allow. A relaxation has settled once its forces are under 0.12 eV/Å and the next step promises under 0.03 eV, or once they are under 0.35 eV/Å and two steps have gained under 0.03 eV.", "check_against_measurements": {"summary": "This method failed its comparison with measurements on such contacts. Against published barriers of 12 compound contacts on Si and Ge, half of them sputtered nitrides and most with one reading, it was 0.30 eV off (root mean square). The difference between two contacts was 0.36 eV off, which is worse than the 0.26 eV of predicting none, and had the right sign in only 7 of 18 pairs that differ by 0.2 eV or more. Three of the nitrides, including the worst miss, had an amorphous layer at the interface, which the calculation lacks, but it fails without them too. SiGe and interface energies are unchecked. So these values are this method's, and aren't known to be a real contact's.", "properties": {}}, "notes": ["every interface is clean and at 0 K; the search lets the outer 3 to 4 Å of each crystal mix, which for a reactive metal can take up most or all of the contact, as that may be only 11 Å thick", "the search is short and can miss the lowest arrangement, and the barriers have no image lowering or band bending", "the k-mesh is shifted to leave out the zone's centre, so states at a band's very edge aren't sampled; a negative barrier means that the Fermi level lies in the band, and its size is rough", "VASP supplied the band edges' small steps from the k-mesh to the true extrema, and the spin–orbit shift", "SiGe is an ordered crystal, which stands for the alloy with equal parts"], "caution": "Some of these results are doubtful; see the notes after them.", "electron_barrier_eV": 0.55, "hole_barrier_eV": 0.48, "hse06_band_gap_eV": 1.03, "interface_energy_J_per_m2": 1.01, "interface_energy_with_no_reservoir_J_per_m2": 1.68, "values_are": "means over the cells", "cells_without_a_result": 0, "barrier_standard_error_eV": 0.07, "barrier_standard_error_is": "from the 0.14 eV by which such a contact's cells usually scatter", "chemical_potentials_against_the_elements_eV": {"Si": 0.01, "Ge": 0.01, "Ti": -0.83, "H": -0.41}, "cells": [{"contact_face": "(110)", "contact_strains_percent": [2.3, 0.2], "area_angstrom2": 87.0, "formula": "H90Ge53Si52Ti56", "electron_barrier_eV": 0.59, "hole_barrier_eV": 0.44, "interface_energy_J_per_m2": 0.96, "k_mesh": [4, 2, 1], "largest_force_eV_per_angstrom": 0.112, "relaxation_settled": true, "thickest_mixed_layer_angstrom": 0.4, "contact_atoms": 146, "contact_atoms_over_3.6_angstrom_from_the_semiconductors": 90, "structure_from_the_learned_potential": {"lattice_angstrom": [[3.921, 5.545, 0.0], [-11.762, 5.545, 0.0], [3.213, -1.919, 38.451]], "species": ["Ti", "Ti", "Ti", "Ti", "Ti", "Ti", "Ti", "Ti", "Ti", "H", "H", "H", "H", "H", "H", "H", "H", "H", "H", "H", "H", "H", "H", "H", "H", "H", "H", "Ti", "Ti", "Ti", "Ti", "Ti", "Ti", "Ti", "Ti", "Ti", "Ge", "Si", "Si", "Ge", "Si", "Ge", "Ge", "Ge", "Ti", "Si", "Ge", "Ge", "Si", "Si", "Ge", "Si", "Si", "Ge", "Si", "Ge", "Si", "Si", "Ge", "Ge", "Ge", "Si", "Si", "Si", "Si", "Si", "Ge", "Ge", "Ge", "Ge", "Si", "Si", "Si", "Si", "Ge", "Ge", "Ge", "Ge", "Si", "Si", "Si", "Si", "Ge", "Ge", "Ge", "Ge", "Si", "Si", "Si", "Si", "Ge", "Ge", "Ge", "Ge", "Si", "Si", "Si", "Si", "Ge", "Ge", "Ge", "Ge", "Si", "Si", "Si", "Si", "Ge", "Ge", "Ge", "Ge", "Si", "Si", "Si", "Si", "Ge", "Ge", "Ge", "Ge", "Ge", "Si", "Ge", "Si", "Ge", "Si", "Ge", "Si", "Ge", "Si", "Ge", "Si", "Ge", "Si", "Si", "Ge", "Ge", "Ti", "Ge", "Ge", "Ge", "Si", "Si", "Si", "Si", "Ti", "Ti", "Ti", "Ti", "Ti", "Ti", "Ti", "Ti", "Ti", "H", "H", "H", "H", "H", "H", "H", "H", "H", "H", "H", "H", "H", "H", "H", "H", "H", "H", "Ti", "Ti", "Ti", "Ti", "Ti", "Ti", "Ti", "Ti", "Ti", "H", "H", "H", "H", "H", "H", "H", "H", "H", "H", "H", "H", "H", "H", "H", "H", "H", "H", "Ti", "Ti", "Ti", "Ti", "Ti", "Ti", "Ti", "Ti", "Ti", "H", "H", "H", "H", "H", "H", "H", "H", "H", "H", "H", "H", "H", "H", "H", "H", "H", "H", "Ti", "Ti", "Ti", "Ti", "Ti", "Ti", "Ti", "Ti", "Ti", "H", "H", "H", "H", "H", "H", "H", "H", "H", "H", "H", "H", "H", "H", "H", "H", "H", "H"], "cartesian_positions_angstrom": [[-1.652, 7.277, -16.084], [-8.205, 5.274, -16.054], [-4.738, 7.819, -16.058], [-5.135, 4.748, -16.05], [-2.049, 4.173, -16.013], [-7.816, 8.396, -16.012], [-11.31, 5.925, -15.964], [1.451, 6.654, -15.962], [0.957, 3.523, -15.942], [-0.115, 7.06, -14.966], [-9.755, 5.478, -14.95], [-1.882, 5.763, -14.955], [-3.179, 7.622, -14.962], [-3.591, 4.519, -14.944], [-7.953, 6.784, -14.936], [-4.965, 6.288, -14.938], [-6.272, 8.014, -14.927], [-5.364, 3.242, -14.902], [-6.671, 4.963, -14.919], [1.143, 5.117, -14.856], [0.771, 1.924, -14.852], [-4.491, 9.299, -14.864], [-0.55, 3.948, -14.824], [-7.682, 9.922, -14.836], [-2.191, 2.665, -14.828], [-9.318, 8.65, -14.802], [-1.008, 0.757, -14.729], [-3.409, 6.114, -13.848], [-9.471, 6.932, -13.822], [-0.376, 5.624, -13.808], [-6.101, 9.542, -13.799], [-3.804, 2.996, -13.789], [-6.458, 6.455, -13.756], [-6.84, 3.489, -13.672], [-0.587, 2.447, -13.63], [2.476, 4.65, -13.598], [-7.711, 8.241, -12.272], [-1.729, 7.206, -12.22], [-2.507, 1.568, -12.209], [-4.884, 4.741, -12.205], [-4.814, 7.816, -12.167], [-11.308, 5.693, -12.162], [-8.242, 5.039, -12.1], [0.347, 4.379, -11.748], [-2.279, 4.439, -11.77], [1.709, 2.524, -11.676], [-5.688, 7.046, -9.932], [-1.965, 6.758, -9.872], [-3.994, 5.317, -9.892], [-7.801, 5.764, -9.866], [-2.052, 1.364, -9.8], [0.043, 0.169, -9.78], [-0.009, 5.412, -9.62], [-9.784, 7.068, -9.54], [-2.015, 8.243, -7.938], [-7.79, 4.226, -7.959], [-5.805, 8.366, -7.925], [-2.017, 2.739, -7.834], [-7.774, 9.744, -7.89], [-3.982, 4.081, -7.841], [-0.036, 4.075, -7.691], [2.014, 2.88, -7.667], [-7.792, 5.534, -5.914], [-3.961, 5.524, -5.901], [0.034, 0.009, -5.894], [-0.038, 5.566, -5.843], [-5.865, 6.974, -5.925], [-2.009, 6.926, -5.905], [-9.751, 6.914, -5.833], [-1.965, 1.357, -5.876], [-5.881, 8.317, -3.921], [-5.881, 2.772, -3.921], [1.96, 2.772, -3.921], [-1.96, 2.772, -3.921], [-7.841, 4.158, -3.921], [-3.921, 4.158, -3.921], [-7.841, 9.703, -3.921], [0.0, 4.158, -3.921], [-7.841, 5.545, -1.96], [-3.921, 5.545, -1.96], [0.0, 0.0, -1.96], [0.0, 5.545, -1.96], [-5.881, 6.931, -1.96], [-1.96, 6.931, -1.96], [-9.802, 6.931, -1.96], [-1.96, 1.386, -1.96], [-5.881, 8.317, 0.0], [-5.881, 2.772, 0.0], [1.96, 2.772, 0.0], [-1.96, 2.772, 0.0], [-7.841, 4.158, 0.0], [-3.921, 4.158, 0.0], [-7.841, 9.703, 0.0], [0.0, 4.158, 0.0], [-7.841, 5.545, 1.96], [-3.921, 5.545, 1.96], [0.0, 0.0, 1.96], [0.0, 5.545, 1.96], [-5.881, 6.931, 1.96], [-1.96, 6.931, 1.96], [-9.802, 6.931, 1.96], [-1.96, 1.386, 1.96], [-5.881, 8.317, 3.921], [-5.881, 2.772, 3.921], [1.96, 2.772, 3.921], [-1.96, 2.772, 3.921], [-7.841, 4.158, 3.921], [-3.921, 4.158, 3.921], [-7.841, 9.703, 3.921], [0.0, 4.158, 3.921], [-7.828, 5.585, 5.88], [-3.895, 5.546, 5.886], [-0.038, -0.032, 5.885], [-0.013, 5.527, 5.894], [-5.84, 6.941, 5.867], [-1.953, 6.954, 5.9], [-9.836, 6.904, 5.904], [-1.981, 1.371, 5.876], [-7.898, 9.56, 7.764], [-5.82, 8.405, 7.764], [-0.005, 4.052, 7.813], [-5.875, 2.863, 7.832], [-3.896, 4.193, 7.873], [-1.991, 2.724, 7.859], [-7.812, 4.273, 7.885], [-9.838, 8.157, 7.966], [-2.009, 1.197, 9.72], [-0.152, 5.41, 9.776], [-1.967, 7.054, 9.774], [-7.986, 10.764, 9.788], [-5.794, 7.172, 9.774], [-3.87, 5.61, 9.832], [-7.716, 5.702, 9.865], [-10.105, 6.876, 10.14], [-8.638, 9.274, 11.656], [0.223, 7.139, 11.781], [-3.348, 4.44, 11.881], [-6.52, 5.017, 11.92], [-0.22, 4.398, 11.957], [-5.877, 8.308, 11.941], [-0.984, 1.099, 12.063], [-2.518, 7.703, 12.08], [-9.024, 5.72, 12.097], [1.234, 2.216, 12.9], [-4.571, 6.45, 13.405], [-7.069, 10.32, 13.441], [-1.902, 2.943, 13.565], [-7.534, 7.143, 13.542], [-8.084, 3.83, 13.607], [-1.568, 5.916, 13.645], [-5.005, 3.496, 13.675], [1.565, 5.303, 13.647], [-10.818, 6.36, 14.463], [-9.143, 7.496, 14.48], [-0.3, 2.522, 14.505], [1.36, 3.638, 14.508], [-7.35, 8.738, 14.587], [-6.051, 6.768, 14.652], [-7.805, 5.539, 14.615], [-3.123, 6.21, 14.692], [3.169, 4.997, 14.608], [-5.655, 9.877, 14.656], [-4.791, 5.047, 14.713], [-4.366, 7.874, 14.705], [-2.13, 1.349, 14.668], [-3.44, 3.162, 14.707], [0.011, 5.616, 14.691], [-6.558, 3.706, 14.746], [-1.309, 7.455, 14.752], [-1.733, 4.397, 14.744], [-9.353, 5.948, 15.668], [-0.554, 1.014, 15.68], [-8.89, 8.981, 15.686], [-0.136, 4.012, 15.721], [0.262, 7.15, 15.785], [-5.881, 8.347, 15.788], [-6.335, 5.278, 15.815], [-3.267, 4.683, 15.845], [-2.846, 7.715, 15.854], [-4.806, 4.974, 16.919], [-1.276, 7.432, 16.901], [-1.68, 4.35, 16.866], [-7.871, 5.6, 16.876], [-4.377, 8.046, 16.922], [-10.837, 6.225, 16.827], [-7.404, 8.69, 16.865], [-2.094, 1.279, 16.835], [1.38, 3.739, 16.834], [-6.098, 6.814, 16.899], [-6.539, 3.732, 16.921], [-3.048, 6.195, 16.949], [-9.112, 7.457, 16.818], [-5.645, 9.933, 16.837], [-0.373, 2.506, 16.843], [3.107, 4.996, 16.808], [-3.457, 3.125, 16.914], [0.042, 5.578, 16.861], [-8.074, 4.062, 18.001], [-4.588, 6.51, 18.027], [-5.002, 3.426, 18.013], [-7.156, 10.24, 17.957], [-7.624, 7.146, 17.985], [1.586, 5.284, 17.947], [1.145, 2.21, 17.952], [-1.488, 5.885, 17.992], [-1.902, 2.81, 17.966], [-6.54, 3.734, 19.114], [-3.033, 6.193, 19.1], [-3.441, 3.117, 19.077], [-5.66, 9.92, 19.119], [-6.114, 6.825, 19.13], [3.096, 4.992, 19.085], [-9.121, 7.459, 19.111], [0.057, 5.583, 19.067], [-0.374, 2.515, 19.073], [-7.829, 5.601, 19.107], [-4.37, 8.059, 19.119], [-4.796, 4.963, 19.126], [-10.831, 6.223, 19.085], [-7.377, 8.694, 19.088], [-2.123, 1.271, 19.078], [1.363, 3.749, 19.076], [-1.3, 7.425, 19.108], [-1.712, 4.345, 19.092], [-5.886, 8.373, 20.241], [-6.326, 5.27, 20.241], [-2.846, 7.734, 20.215], [-8.879, 9.008, 20.219], [-9.327, 5.919, 20.237], [-0.173, 4.054, 20.186], [-0.586, 0.988, 20.198], [-3.252, 4.654, 20.202], [0.253, 7.127, 20.178], [-4.366, 8.026, 21.345], [-4.784, 4.928, 21.322], [-1.294, 7.402, 21.271], [-7.379, 8.712, 21.384], [-7.828, 5.58, 21.387], [1.353, 3.786, 21.305], [-10.837, 6.251, 21.344], [-1.71, 4.357, 21.288], [-2.125, 1.318, 21.27], [-5.638, 9.917, 21.339], [-6.112, 6.815, 21.342], [-6.556, 3.714, 21.342], [3.13, 5.007, 21.33], [-9.081, 7.468, 21.341], [0.017, 5.6, 21.292], [-0.372, 2.53, 21.315], [-3.069, 6.186, 21.319], [-3.455, 3.108, 21.304]]}, "structure_relaxed_in_r2scan": {"lattice_angstrom": [[3.921, 5.545, 0.0], [-11.762, 5.545, 0.0], [3.174, -1.913, 38.334]], "species": ["Ti", "Ti", "Ti", "Ti", "Ti", "Ti", "Ti", "Ti", "Ti", "H", "H", "H", "H", "H", "H", "H", "H", "H", "H", "H", "H", "H", "H", "H", "H", "H", "H", "Ti", "Ti", "Ti", "Ti", "Ti", "Ti", "Ti", "Ti", "Ti", "Ge", "Si", "Si", "Ge", "Si", "Ge", "Ge", "Ge", "Ti", "Si", "Ge", "Ge", "Si", "Si", "Ge", "Si", "Si", "Ge", "Si", "Ge", "Si", "Si", "Ge", "Ge", "Ge", "Si", "Si", "Si", "Si", "Si", "Ge", "Ge", "Ge", "Ge", "Si", "Si", "Si", "Si", "Ge", "Ge", "Ge", "Ge", "Si", "Si", "Si", "Si", "Ge", "Ge", "Ge", "Ge", "Si", "Si", "Si", "Si", "Ge", "Ge", "Ge", "Ge", "Si", "Si", "Si", "Si", "Ge", "Ge", "Ge", "Ge", "Si", "Si", "Si", "Si", "Ge", "Ge", "Ge", "Ge", "Si", "Si", "Si", "Si", "Ge", "Ge", "Ge", "Ge", "Ge", "Si", "Ge", "Si", "Ge", "Si", "Ge", "Si", "Ge", "Si", "Ge", "Si", "Ge", "Si", "Si", "Ge", "Ge", "Ti", "Ge", "Ge", "Ge", "Si", "Si", "Si", "Si", "Ti", "Ti", "Ti", "Ti", "Ti", "Ti", "Ti", "Ti", "Ti", "H", "H", "H", "H", "H", "H", "H", "H", "H", "H", "H", "H", "H", "H", "H", "H", "H", "H", "Ti", "Ti", "Ti", "Ti", "Ti", "Ti", "Ti", "Ti", "Ti", "H", "H", "H", "H", "H", "H", "H", "H", "H", "H", "H", "H", "H", "H", "H", "H", "H", "H", "Ti", "Ti", "Ti", "Ti", "Ti", "Ti", "Ti", "Ti", "Ti", "H", "H", "H", "H", "H", "H", "H", "H", "H", "H", "H", "H", "H", "H", "H", "H", "H", "H", "Ti", "Ti", "Ti", "Ti", "Ti", "Ti", "Ti", "Ti", "Ti", "H", "H", "H", "H", "H", "H", "H", "H", "H", "H", "H", "H", "H", "H", "H", "H", "H", "H"], "cartesian_positions_angstrom": [[-1.624, 7.272, -16.039], [-8.188, 5.302, -16.01], [-4.712, 7.816, -16.021], [-5.128, 4.762, -16.03], [-2.032, 4.185, -15.919], [-7.763, 8.416, -15.942], [-11.264, 5.942, -15.914], [1.488, 6.667, -15.91], [0.992, 3.526, -15.869], [-0.082, 7.067, -14.921], [-9.714, 5.538, -14.872], [-1.87, 5.781, -14.89], [-3.16, 7.605, -14.928], [-3.6, 4.526, -14.893], [-7.915, 6.809, -14.886], [-4.966, 6.29, -14.908], [-6.237, 8.021, -14.87], [-5.351, 3.258, -14.887], [-6.651, 4.996, -14.884], [1.166, 5.141, -14.822], [0.837, 1.911, -14.797], [-4.467, 9.313, -14.855], [-0.52, 3.969, -14.772], [-7.635, 9.936, -14.785], [-2.184, 2.673, -14.766], [-9.27, 8.649, -14.767], [-0.97, 0.76, -14.687], [-3.433, 6.116, -13.811], [-9.384, 6.984, -13.745], [-0.339, 5.643, -13.78], [-6.053, 9.554, -13.795], [-3.822, 3.002, -13.758], [-6.452, 6.462, -13.697], [-6.819, 3.5, -13.684], [-0.518, 2.462, -13.609], [2.461, 4.624, -13.589], [-7.577, 8.352, -12.028], [-1.732, 7.215, -12.219], [-2.449, 1.584, -12.199], [-4.894, 4.716, -12.156], [-4.78, 7.819, -12.182], [-11.3, 5.676, -12.172], [-8.232, 5.078, -12.072], [0.322, 4.357, -11.732], [-2.285, 4.53, -11.784], [1.763, 2.578, -11.648], [-5.766, 7.067, -9.941], [-1.967, 6.776, -9.863], [-4.019, 5.368, -9.867], [-7.837, 5.725, -9.811], [-2.058, 1.35, -9.798], [0.041, 0.158, -9.783], [-0.02, 5.409, -9.596], [-9.796, 7.072, -9.523], [-2.022, 8.248, -7.909], [-7.823, 4.199, -7.924], [-5.851, 8.357, -7.902], [-2.025, 2.734, -7.835], [-7.795, 9.759, -7.88], [-3.986, 4.089, -7.853], [-0.05, 4.071, -7.685], [2.002, 2.885, -7.655], [-7.809, 5.531, -5.905], [-3.965, 5.518, -5.901], [0.022, 0.016, -5.892], [-0.044, 5.555, -5.839], [-5.877, 6.963, -5.918], [-2.011, 6.92, -5.898], [-9.762, 6.918, -5.832], [-1.978, 1.359, -5.878], [-5.881, 8.317, -3.921], [-5.881, 2.772, -3.921], [1.96, 2.772, -3.921], [-1.96, 2.772, -3.921], [-7.841, 4.158, -3.921], [-3.921, 4.158, -3.921], [-7.841, 9.703, -3.921], [0.0, 4.158, -3.921], [-7.841, 5.545, -1.96], [-3.921, 5.545, -1.96], [0.0, 0.0, -1.96], [0.0, 5.545, -1.96], [-5.881, 6.931, -1.96], [-1.96, 6.931, -1.96], [-9.802, 6.931, -1.96], [-1.96, 1.386, -1.96], [-5.881, 8.317, 0.0], [-5.881, 2.772, 0.0], [1.96, 2.772, 0.0], [-1.96, 2.772, 0.0], [-7.841, 4.158, 0.0], [-3.921, 4.158, 0.0], [-7.841, 9.703, 0.0], [0.0, 4.158, 0.0], [-7.841, 5.545, 1.96], [-3.921, 5.545, 1.96], [0.0, 0.0, 1.96], [0.0, 5.545, 1.96], [-5.881, 6.931, 1.96], [-1.96, 6.931, 1.96], [-9.802, 6.931, 1.96], [-1.96, 1.386, 1.96], [-5.881, 8.317, 3.921], [-5.881, 2.772, 3.921], [1.96, 2.772, 3.921], [-1.96, 2.772, 3.921], [-7.841, 4.158, 3.921], [-3.921, 4.158, 3.921], [-7.841, 9.703, 3.921], [0.0, 4.158, 3.921], [-7.834, 5.596, 5.886], [-3.891, 5.537, 5.881], [-0.044, -0.05, 5.884], [-0.012, 5.518, 5.895], [-5.834, 6.938, 5.862], [-1.948, 6.946, 5.894], [-9.855, 6.905, 5.922], [-1.98, 1.365, 5.878], [-7.901, 9.507, 7.74], [-5.802, 8.39, 7.753], [-0.01, 4.067, 7.83], [-5.873, 2.854, 7.817], [-3.89, 4.18, 7.863], [-1.982, 2.706, 7.863], [-7.798, 4.277, 7.882], [-9.871, 8.116, 8.019], [-2.063, 1.133, 9.708], [-0.227, 5.439, 9.784], [-1.993, 7.096, 9.798], [-8.113, 10.635, 9.778], [-5.754, 7.164, 9.757], [-3.835, 5.601, 9.806], [-7.487, 5.523, 9.982], [-10.569, 6.961, 10.297], [-8.688, 9.268, 11.729], [0.234, 7.165, 11.826], [-3.378, 4.481, 11.923], [-6.308, 4.975, 12.022], [-0.257, 4.45, 11.972], [-5.851, 8.314, 11.883], [-1.014, 1.205, 11.992], [-2.516, 7.765, 12.107], [-8.984, 5.866, 11.82], [1.165, 2.267, 12.911], [-4.541, 6.514, 13.45], [-7.025, 10.396, 13.365], [-1.882, 2.971, 13.588], [-7.528, 7.174, 13.448], [-8.134, 3.928, 13.527], [-1.62, 5.94, 13.684], [-4.979, 3.474, 13.758], [1.572, 5.32, 13.627], [-10.807, 6.395, 14.428], [-9.125, 7.531, 14.427], [-0.298, 2.554, 14.511], [1.364, 3.68, 14.489], [-7.351, 8.781, 14.495], [-6.069, 6.82, 14.618], [-7.814, 5.593, 14.551], [-3.127, 6.25, 14.736], [3.191, 5.037, 14.541], [-5.66, 9.955, 14.602], [-4.784, 5.068, 14.71], [-4.359, 7.995, 14.662], [-2.113, 1.359, 14.644], [-3.413, 3.171, 14.731], [0.01, 5.625, 14.668], [-6.589, 3.754, 14.704], [-1.308, 7.456, 14.768], [-1.728, 4.421, 14.748], [-9.332, 5.998, 15.616], [-0.552, 1.032, 15.656], [-8.862, 9.016, 15.632], [-0.141, 4.043, 15.713], [0.274, 7.145, 15.774], [-5.892, 8.406, 15.713], [-6.347, 5.322, 15.765], [-3.258, 4.705, 15.856], [-2.858, 7.774, 15.838], [-4.822, 5.018, 16.894], [-1.285, 7.452, 16.879], [-1.679, 4.362, 16.86], [-7.869, 5.645, 16.834], [-4.4, 8.098, 16.879], [-10.821, 6.252, 16.788], [-7.39, 8.737, 16.816], [-2.087, 1.283, 16.819], [1.396, 3.75, 16.794], [-6.096, 6.869, 16.837], [-6.548, 3.789, 16.884], [-3.06, 6.244, 16.917], [-9.106, 7.499, 16.768], [-5.646, 9.978, 16.784], [-0.365, 2.522, 16.813], [3.118, 5.013, 16.775], [-3.455, 3.133, 16.89], [0.042, 5.593, 16.846], [-8.084, 4.106, 17.955], [-4.605, 6.558, 17.985], [-5.013, 3.454, 17.966], [-7.14, 10.27, 17.921], [-7.613, 7.189, 17.93], [1.596, 5.282, 17.913], [1.164, 2.227, 17.909], [-1.5, 5.904, 17.955], [-1.9, 2.815, 17.934], [-6.553, 3.772, 19.072], [-3.05, 6.221, 19.057], [-3.454, 3.125, 19.029], [-5.656, 9.955, 19.087], [-6.12, 6.865, 19.09], [3.108, 5.004, 19.047], [-9.109, 7.482, 19.069], [0.052, 5.585, 19.019], [-0.367, 2.519, 19.03], [-7.832, 5.643, 19.055], [-4.375, 8.104, 19.069], [-4.814, 5.0, 19.062], [-10.825, 6.246, 19.042], [-7.374, 8.726, 19.044], [-2.12, 1.277, 19.031], [1.371, 3.757, 19.031], [-1.312, 7.451, 19.053], [-1.718, 4.359, 19.042], [-5.886, 8.404, 20.2], [-6.33, 5.306, 20.186], [-2.853, 7.758, 20.157], [-8.874, 9.018, 20.177], [-9.318, 5.95, 20.202], [-0.175, 4.058, 20.125], [-0.58, 1.0, 20.154], [-3.278, 4.667, 20.125], [0.24, 7.13, 20.106], [-4.372, 8.051, 21.299], [-4.792, 4.962, 21.264], [-1.299, 7.424, 21.217], [-7.381, 8.727, 21.337], [-7.822, 5.603, 21.338], [1.348, 3.783, 21.255], [-10.837, 6.278, 21.303], [-1.729, 4.374, 21.208], [-2.139, 1.323, 21.204], [-5.634, 9.941, 21.296], [-6.106, 6.844, 21.298], [-6.562, 3.751, 21.27], [3.122, 5.019, 21.268], [-9.098, 7.492, 21.308], [0.008, 5.61, 21.218], [-0.384, 2.541, 21.255], [-3.075, 6.2, 21.242], [-3.486, 3.124, 21.219]]}}, {"contact_face": "(101)", "contact_strains_percent": [4.1, -0.5], "area_angstrom2": 87.0, "formula": "H109Ge52Si52Ti60", "electron_barrier_eV": 0.58, "hole_barrier_eV": 0.46, "interface_energy_J_per_m2": 1.12, "k_mesh": [6, 2, 1], "largest_force_eV_per_angstrom": 0.035, "relaxation_settled": true, "thickest_mixed_layer_angstrom": 0.0, "contact_atoms": 169, "contact_atoms_over_3.6_angstrom_from_the_semiconductors": 119, "structure_from_the_learned_potential": {"lattice_angstrom": [[0.0, 5.545, 0.0], [-15.682, 0.0, 0.0], [1.913, -0.132, 40.454]], "species": ["Ti", "Ti", "Ti", "Ti", "Ti", "Ti", "Ti", "Ti", "Ti", "Ti", "H", "H", "H", "H", "H", "H", "H", "H", "H", "H", "H", "H", "H", "H", "H", "H", "H", "H", "H", "H", "Ti", "Ti", "Ti", "H", "H", "Ti", "Ti", "Ti", "Ti", "Ti", "Ti", "Ti", "H", "H", "H", "H", "H", "Si", "Si", "Ge", "Ge", "Si", "Si", "Ge", "Ge", "Ge", "Si", "Si", "Si", "Si", "Ge", "Ge", "Ge", "Si", "Ge", "Ge", "Si", "Si", "Si", "Ge", "Ge", "Si", "Si", "Si", "Si", "Ge", "Ge", "Ge", "Ge", "Si", "Si", "Si", "Si", "Ge", "Ge", "Ge", "Ge", "Si", "Si", "Si", "Si", "Ge", "Ge", "Ge", "Ge", "Si", "Si", "Si", "Si", "Ge", "Ge", "Ge", "Ge", "Si", "Si", "Si", "Si", "Ge", "Ge", "Ge", "Ge", "Si", "Si", "Si", "Si", "Ge", "Ge", "Ge", "Ge", "Si", "Si", "Si", "Si", "Ge", "Ge", "Ge", "Ge", "Ge", "Ge", "Si", "Si", "Ge", "Ge", "Si", "Si", "Si", "Si", "Ge", "Ge", "Ge", "Ge", "Si", "Si", "Ge", "Si", "Si", "Ge", "Si", "Si", "Ge", "Ge", "H", "H", "H", "Ti", "Ti", "Ti", "Ti", "Ti", "Ti", "Ti", "Ti", "Ti", "Ti", "H", "H", "H", "H", "H", "H", "H", "H", "H", "H", "H", "H", "H", "H", "H", "H", "H", "H", "H", "Ti", "Ti", "Ti", "Ti", "Ti", "Ti", "Ti", "Ti", "Ti", "Ti", "H", "H", "H", "H", "H", "H", "H", "H", "H", "H", "H", "H", "H", "H", "H", "H", "H", "H", "H", "H", "Ti", "Ti", "Ti", "Ti", "Ti", "Ti", "Ti", "Ti", "Ti", "Ti", "H", "H", "H", "H", "H", "H", "H", "H", "H", "H", "H", "H", "H", "H", "H", "H", "H", "H", "H", "H", "Ti", "Ti", "Ti", "Ti", "Ti", "Ti", "Ti", "Ti", "Ti", "Ti", "H", "H", "H", "H", "H", "H", "H", "H", "H", "H", "H", "H", "H", "H", "H", "H", "H", "H", "H", "H"], "cartesian_positions_angstrom": [[-13.716, 5.095, -16.725], [-15.315, 2.34, -16.68], [-12.117, 2.341, -16.682], [-1.196, 5.136, -16.595], [-10.552, 5.139, -16.598], [-2.786, 2.339, -16.487], [-8.963, 2.343, -16.489], [-7.433, 5.124, -16.422], [-4.318, 5.122, -16.422], [-5.875, 2.341, -16.388], [-13.716, 1.41, -16.144], [-15.299, 4.177, -16.077], [-12.131, 4.178, -16.079], [-9.024, 4.177, -15.872], [-2.724, 4.175, -15.872], [-10.569, 1.434, -15.922], [-1.178, 1.432, -15.92], [-5.875, 4.177, -15.775], [-4.315, 1.4, -15.729], [-7.434, 1.402, -15.729], [-13.712, 5.11, -14.838], [-12.178, 2.328, -14.774], [-15.247, 2.328, -14.773], [-10.628, 5.137, -14.689], [-1.114, 5.135, -14.686], [-2.788, 2.296, -14.572], [-8.955, 2.299, -14.574], [-7.46, 5.086, -14.515], [-4.286, 5.083, -14.514], [-5.873, 2.306, -14.489], [-13.711, 1.378, -14.283], [-12.237, 4.183, -14.16], [-15.184, 4.182, -14.156], [-10.67, 3.213, -14.057], [-1.072, 3.212, -14.052], [-9.106, 4.163, -13.965], [-2.636, 4.161, -13.966], [-10.604, 1.383, -13.985], [-1.138, 1.382, -13.982], [-5.872, 4.154, -13.854], [-7.443, 1.362, -13.77], [-4.303, 1.358, -13.768], [-12.252, 0.483, -13.51], [-15.171, 0.484, -13.508], [-9.093, 0.417, -13.343], [-2.649, 0.414, -13.339], [-5.873, 0.386, -13.259], [-13.712, 3.003, -12.184], [-5.868, 2.484, -11.762], [-4.048, 4.1, -11.764], [-7.688, 4.096, -11.762], [-2.075, 2.593, -11.772], [-9.666, 2.593, -11.771], [-0.3, 4.226, -11.742], [-11.437, 4.226, -11.743], [-13.714, 1.521, -10.074], [-11.744, 0.09, -9.859], [-0.004, 0.09, -9.856], [-7.804, 5.446, -9.763], [-3.942, 5.447, -9.763], [-5.872, 1.287, -9.7], [-2.037, 1.345, -9.74], [-9.708, 1.344, -9.74], [-13.717, 2.784, -7.974], [-11.773, 4.203, -7.9], [-15.657, 4.202, -7.898], [-5.876, 2.733, -7.792], [-9.81, 2.787, -7.832], [-1.942, 2.787, -7.831], [-7.827, 4.116, -7.793], [-3.921, 4.116, -7.792], [-11.782, -0.001, -5.898], [-7.854, 0.002, -5.87], [-3.904, 0.002, -5.87], [0.025, -0.001, -5.898], [-13.718, 1.423, -5.942], [-9.82, 1.386, -5.881], [-5.877, 1.357, -5.848], [-1.934, 1.386, -5.88], [-9.802, 2.772, -3.921], [-5.881, 2.772, -3.921], [-1.96, 2.772, -3.921], [-13.722, 2.772, -3.921], [-11.762, 4.158, -3.921], [-7.841, 4.158, -3.921], [-3.921, 4.158, -3.921], [0.0, 4.158, -3.921], [-7.841, 0.0, -1.96], [-3.921, 0.0, -1.96], [0.0, 0.0, -1.96], [-11.762, 0.0, -1.96], [-9.802, 1.386, -1.96], [-5.881, 1.386, -1.96], [-1.96, 1.386, -1.96], [-13.722, 1.386, -1.96], [-5.881, 2.772, 0.0], [-1.96, 2.772, 0.0], [-13.722, 2.772, 0.0], [-9.802, 2.772, 0.0], [-7.841, 4.158, 0.0], [-3.921, 4.158, 0.0], [0.0, 4.158, 0.0], [-11.762, 4.158, 0.0], [-3.921, 0.0, 1.96], [0.0, 0.0, 1.96], [-11.762, 0.0, 1.96], [-7.841, 0.0, 1.96], [-5.881, 1.386, 1.96], [-1.96, 1.386, 1.96], [-13.722, 1.386, 1.96], [-9.802, 1.386, 1.96], [-1.96, 2.772, 3.921], [-13.722, 2.772, 3.921], [-9.802, 2.772, 3.921], [-5.881, 2.772, 3.921], [-3.921, 4.158, 3.921], [0.0, 4.158, 3.921], [-11.762, 4.158, 3.921], [-7.841, 4.158, 3.921], [-0.006, -0.007, 5.894], [-11.768, 0.032, 5.856], [-7.848, -0.009, 5.895], [-3.927, -0.016, 5.889], [-1.954, 1.37, 5.883], [-13.735, 1.405, 5.895], [-9.798, 1.405, 5.895], [-5.898, 1.369, 5.882], [-3.932, 4.02, 7.766], [-11.771, 4.222, 7.819], [-9.801, 2.835, 7.837], [-13.744, 2.835, 7.837], [-0.023, 4.182, 7.887], [-7.837, 4.18, 7.889], [-1.953, 2.715, 7.873], [-5.911, 2.712, 7.873], [-11.778, 0.238, 9.664], [-3.935, 5.291, 9.732], [-2.053, 1.235, 9.769], [-5.817, 1.232, 9.77], [-9.777, 1.541, 9.845], [-13.773, 1.546, 9.847], [-15.685, 5.579, 9.873], [-7.867, 5.572, 9.879], [-11.768, 4.602, 11.655], [-13.615, 3.038, 11.802], [-9.936, 3.024, 11.807], [-3.937, 4.203, 11.895], [-5.187, 1.961, 11.956], [-2.685, 1.962, 11.958], [-15.67, 4.478, 11.982], [-7.875, 4.461, 11.985], [-11.79, 1.321, 13.181], [-8.672, 1.469, 13.242], [-14.89, 1.45, 13.246], [-13.353, 0.36, 13.693], [-10.216, 0.381, 13.713], [-11.777, 3.09, 13.791], [-3.942, 0.684, 13.84], [-0.742, 0.621, 13.881], [-7.149, 0.628, 13.881], [-5.611, 3.51, 13.875], [-2.268, 3.509, 13.881], [-14.867, 3.17, 14.008], [-8.697, 3.188, 14.017], [-11.765, 4.971, 14.403], [-5.532, 5.304, 14.447], [-2.361, 5.301, 14.449], [-3.948, 2.547, 14.448], [-7.046, 2.43, 14.499], [-0.842, 2.425, 14.502], [-14.915, 5.079, 14.498], [-8.678, 5.102, 14.509], [-13.319, 2.171, 14.491], [-10.244, 2.163, 14.502], [-13.343, 0.402, 15.647], [-11.791, 3.156, 15.717], [-7.115, 0.537, 15.775], [-0.791, 0.531, 15.777], [-3.953, 0.601, 15.765], [-5.53, 3.353, 15.777], [-2.379, 3.349, 15.779], [-14.9, 3.226, 15.88], [-8.686, 3.242, 15.886], [-11.774, 5.011, 16.28], [-3.956, 2.425, 16.385], [-2.39, 5.181, 16.399], [-5.516, 5.182, 16.398], [-10.237, 2.228, 16.364], [-14.915, 5.083, 16.388], [-8.696, 5.109, 16.386], [-13.346, 2.227, 16.367], [-7.068, 2.365, 16.431], [-0.842, 2.361, 16.433], [-11.779, 1.267, 16.914], [-13.341, 4.097, 16.941], [-10.232, 4.099, 16.94], [-3.955, 4.246, 17.022], [-14.948, 1.366, 16.985], [-5.501, 1.453, 17.026], [-2.412, 1.452, 17.027], [-8.649, 1.375, 16.983], [-0.836, 4.204, 17.014], [-7.088, 4.214, 17.009], [-14.949, 5.052, 18.286], [-0.842, 2.317, 18.323], [-2.402, 5.114, 18.31], [-3.961, 2.35, 18.305], [-5.519, 5.115, 18.308], [-7.078, 2.322, 18.32], [-8.652, 5.06, 18.285], [-10.224, 2.26, 18.26], [-11.802, 5.007, 18.205], [-13.378, 2.252, 18.26], [-14.964, 1.347, 18.88], [-0.849, 4.155, 18.916], [-2.416, 1.399, 18.939], [-3.962, 4.178, 18.936], [-5.511, 1.4, 18.937], [-7.074, 4.157, 18.916], [-8.645, 1.355, 18.877], [-10.227, 4.102, 18.834], [-11.802, 1.3, 18.813], [-13.382, 4.09, 18.836], [-13.382, 0.386, 19.423], [-14.96, 3.185, 19.477], [-0.851, 0.438, 19.527], [-2.409, 3.227, 19.563], [-3.963, 0.456, 19.576], [-5.515, 3.228, 19.562], [-7.075, 0.441, 19.524], [-8.648, 3.193, 19.472], [-10.223, 0.392, 19.423], [-11.802, 3.148, 19.4], [-14.977, 1.328, 20.781], [-0.862, 4.124, 20.824], [-2.417, 1.367, 20.852], [-3.962, 4.145, 20.858], [-5.508, 1.368, 20.851], [-7.062, 4.126, 20.823], [-8.632, 1.331, 20.78], [-10.214, 4.08, 20.736], [-11.804, 1.295, 20.715], [-13.396, 4.076, 20.737], [-14.98, 3.167, 21.381], [-0.862, 0.414, 21.441], [-2.416, 3.196, 21.488], [-3.964, 0.428, 21.503], [-5.511, 3.198, 21.487], [-7.067, 0.417, 21.438], [-8.631, 3.17, 21.378], [-10.215, 0.379, 21.319], [-11.806, 3.136, 21.294], [-13.396, 0.376, 21.319], [-13.39, 2.218, 21.893], [-14.963, 5.002, 21.969], [-0.851, 2.242, 22.054], [-2.408, 5.022, 22.108], [-3.963, 2.252, 22.131], [-5.519, 5.023, 22.107], [-7.076, 2.245, 22.051], [-8.646, 5.005, 21.966], [-10.219, 2.22, 21.891], [-11.805, 4.981, 21.857], [-14.996, 3.151, 23.281], [-0.869, 0.387, 23.346], [-2.424, 3.162, 23.394], [-3.961, 0.39, 23.417], [-5.496, 3.164, 23.394], [-7.052, 0.39, 23.344], [-8.607, 3.153, 23.279], [-10.208, 0.367, 23.212], [-11.802, 3.12, 23.183], [-13.396, 0.366, 23.212]]}, "structure_relaxed_in_r2scan": {"lattice_angstrom": [[0.0, 5.545, 0.0], [-15.682, 0.0, 0.0], [1.895, -0.3, 40.398]], "species": ["Ti", "Ti", "Ti", "Ti", "Ti", "Ti", "Ti", "Ti", "Ti", "Ti", "H", "H", "H", "H", "H", "H", "H", "H", "H", "H", "H", "H", "H", "H", "H", "H", "H", "H", "H", "H", "Ti", "Ti", "Ti", "H", "H", "Ti", "Ti", "Ti", "Ti", "Ti", "Ti", "Ti", "H", "H", "H", "H", "H", "Si", "Si", "Ge", "Ge", "Si", "Si", "Ge", "Ge", "Ge", "Si", "Si", "Si", "Si", "Ge", "Ge", "Ge", "Si", "Ge", "Ge", "Si", "Si", "Si", "Ge", "Ge", "Si", "Si", "Si", "Si", "Ge", "Ge", "Ge", "Ge", "Si", "Si", "Si", "Si", "Ge", "Ge", "Ge", "Ge", "Si", "Si", "Si", "Si", "Ge", "Ge", "Ge", "Ge", "Si", "Si", "Si", "Si", "Ge", "Ge", "Ge", "Ge", "Si", "Si", "Si", "Si", "Ge", "Ge", "Ge", "Ge", "Si", "Si", "Si", "Si", "Ge", "Ge", "Ge", "Ge", "Si", "Si", "Si", "Si", "Ge", "Ge", "Ge", "Ge", "Ge", "Ge", "Si", "Si", "Ge", "Ge", "Si", "Si", "Si", "Si", "Ge", "Ge", "Ge", "Ge", "Si", "Si", "Ge", "Si", "Si", "Ge", "Si", "Si", "Ge", "Ge", "H", "H", "H", "Ti", "Ti", "Ti", "Ti", "Ti", "Ti", "Ti", "Ti", "Ti", "Ti", "H", "H", "H", "H", "H", "H", "H", "H", "H", "H", "H", "H", "H", "H", "H", "H", "H", "H", "H", "Ti", "Ti", "Ti", "Ti", "Ti", "Ti", "Ti", "Ti", "Ti", "Ti", "H", "H", "H", "H", "H", "H", "H", "H", "H", "H", "H", "H", "H", "H", "H", "H", "H", "H", "H", "H", "Ti", "Ti", "Ti", "Ti", "Ti", "Ti", "Ti", "Ti", "Ti", "Ti", "H", "H", "H", "H", "H", "H", "H", "H", "H", "H", "H", "H", "H", "H", "H", "H", "H", "H", "H", "H", "Ti", "Ti", "Ti", "Ti", "Ti", "Ti", "Ti", "Ti", "Ti", "Ti", "H", "H", "H", "H", "H", "H", "H", "H", "H", "H", "H", "H", "H", "H", "H", "H", "H", "H", "H", "H"], "cartesian_positions_angstrom": [[-13.712, 5.116, -16.745], [-15.319, 2.349, -16.697], [-12.105, 2.351, -16.697], [-1.197, 5.144, -16.599], [-10.544, 5.148, -16.599], [-2.79, 2.35, -16.474], [-8.951, 2.353, -16.473], [-7.424, 5.138, -16.407], [-4.317, 5.136, -16.407], [-5.87, 2.348, -16.365], [-13.712, 1.417, -16.132], [-15.295, 4.187, -16.08], [-12.128, 4.189, -16.08], [-9.014, 4.19, -15.855], [-2.727, 4.187, -15.855], [-10.56, 1.438, -15.925], [-1.181, 1.435, -15.925], [-5.871, 4.191, -15.741], [-4.316, 1.407, -15.707], [-7.425, 1.408, -15.707], [-13.713, 5.077, -14.835], [-12.171, 2.293, -14.78], [-15.254, 2.292, -14.78], [-10.618, 5.086, -14.695], [-1.125, 5.084, -14.695], [-2.78, 2.282, -14.544], [-8.964, 2.284, -14.544], [-7.464, 5.051, -14.509], [-4.279, 5.05, -14.509], [-5.872, 2.29, -14.46], [-13.713, 1.336, -14.271], [-12.244, 4.137, -14.17], [-15.183, 4.137, -14.17], [-10.694, 3.164, -13.883], [-1.049, 3.163, -13.882], [-9.12, 4.122, -13.949], [-2.625, 4.12, -13.949], [-10.605, 1.338, -13.981], [-1.139, 1.337, -13.981], [-5.873, 4.116, -13.828], [-7.435, 1.336, -13.722], [-4.31, 1.334, -13.723], [-12.262, 0.442, -13.486], [-15.164, 0.442, -13.486], [-9.099, 0.382, -13.321], [-2.645, 0.381, -13.322], [-5.873, 0.354, -13.243], [-13.714, 3.013, -12.273], [-5.872, 2.422, -11.744], [-4.071, 4.081, -11.786], [-7.674, 4.079, -11.786], [-2.057, 2.578, -11.763], [-9.689, 2.578, -11.763], [-0.334, 4.259, -11.762], [-11.411, 4.26, -11.762], [-13.715, 1.579, -10.112], [-11.742, 0.121, -9.875], [-0.007, 0.122, -9.875], [-7.8, 5.427, -9.766], [-3.949, 5.427, -9.765], [-5.875, 1.28, -9.661], [-2.054, 1.348, -9.726], [-9.695, 1.348, -9.726], [-13.718, 2.798, -7.977], [-11.774, 4.215, -7.914], [-15.662, 4.215, -7.914], [-5.876, 2.734, -7.766], [-9.803, 2.79, -7.823], [-1.95, 2.79, -7.823], [-7.826, 4.117, -7.78], [-3.927, 4.117, -7.78], [-11.779, -0.003, -5.902], [-7.851, 0.006, -5.866], [-3.906, 0.005, -5.866], [0.022, -0.003, -5.902], [-13.72, 1.421, -5.947], [-9.823, 1.387, -5.875], [-5.878, 1.356, -5.834], [-1.934, 1.388, -5.875], [-9.802, 2.772, -3.921], [-5.881, 2.772, -3.921], [-1.96, 2.772, -3.921], [-13.722, 2.772, -3.921], [-11.762, 4.158, -3.921], [-7.841, 4.158, -3.921], [-3.921, 4.158, -3.921], [0.0, 4.158, -3.921], [-7.841, 0.0, -1.96], [-3.921, 0.0, -1.96], [0.0, 0.0, -1.96], [-11.762, 0.0, -1.96], [-9.802, 1.386, -1.96], [-5.881, 1.386, -1.96], [-1.96, 1.386, -1.96], [-13.722, 1.386, -1.96], [-5.881, 2.772, 0.0], [-1.96, 2.772, 0.0], [-13.722, 2.772, 0.0], [-9.802, 2.772, 0.0], [-7.841, 4.158, 0.0], [-3.921, 4.158, 0.0], [0.0, 4.158, 0.0], [-11.762, 4.158, 0.0], [-3.921, 0.0, 1.96], [0.0, 0.0, 1.96], [-11.762, 0.0, 1.96], [-7.841, 0.0, 1.96], [-5.881, 1.386, 1.96], [-1.96, 1.386, 1.96], [-13.722, 1.386, 1.96], [-9.802, 1.386, 1.96], [-1.96, 2.772, 3.921], [-13.722, 2.772, 3.921], [-9.802, 2.772, 3.921], [-5.881, 2.772, 3.921], [-3.921, 4.158, 3.921], [0.0, 4.158, 3.921], [-11.762, 4.158, 3.921], [-7.841, 4.158, 3.921], [-0.006, 0.002, 5.891], [-11.765, 0.032, 5.857], [-7.842, 0.001, 5.893], [-3.925, -0.007, 5.891], [-1.956, 1.38, 5.886], [-13.734, 1.408, 5.897], [-9.795, 1.409, 5.898], [-5.894, 1.381, 5.887], [-3.928, 4.06, 7.789], [-11.766, 4.218, 7.816], [-9.787, 2.838, 7.846], [-13.748, 2.839, 7.844], [-0.026, 4.198, 7.883], [-7.83, 4.201, 7.889], [-1.954, 2.738, 7.867], [-5.903, 2.739, 7.869], [-11.768, 0.245, 9.636], [-3.93, 5.356, 9.75], [-2.047, 1.294, 9.796], [-5.815, 1.293, 9.796], [-9.77, 1.558, 9.874], [-13.773, 1.549, 9.864], [-15.694, 5.584, 9.875], [-7.85, 5.584, 9.887], [-11.789, 4.621, 11.639], [-13.621, 3.061, 11.796], [-9.933, 3.072, 11.81], [-3.932, 4.342, 11.955], [-5.203, 2.037, 11.987], [-2.662, 2.035, 11.988], [-15.741, 4.468, 12.0], [-7.806, 4.469, 12.016], [-11.781, 1.351, 13.142], [-8.658, 1.482, 13.214], [-14.892, 1.472, 13.202], [-13.338, 0.381, 13.672], [-10.214, 0.392, 13.68], [-11.773, 3.114, 13.772], [-3.937, 0.777, 13.883], [-0.74, 0.656, 13.875], [-7.14, 0.654, 13.894], [-5.648, 3.606, 13.896], [-2.219, 3.609, 13.895], [-14.826, 3.214, 13.997], [-8.733, 3.217, 14.012], [-11.76, 5.002, 14.382], [-5.508, 5.379, 14.465], [-2.368, 5.381, 14.462], [-3.937, 2.629, 14.468], [-7.06, 2.473, 14.489], [-0.814, 2.467, 14.486], [-14.909, 5.12, 14.48], [-8.678, 5.137, 14.501], [-13.309, 2.223, 14.486], [-10.251, 2.19, 14.501], [-13.338, 0.438, 15.632], [-11.782, 3.179, 15.691], [-7.099, 0.578, 15.778], [-0.791, 0.578, 15.766], [-3.943, 0.651, 15.784], [-5.525, 3.41, 15.784], [-2.361, 3.41, 15.782], [-14.896, 3.264, 15.849], [-8.675, 3.272, 15.86], [-11.764, 5.042, 16.255], [-3.943, 2.475, 16.408], [-2.375, 5.236, 16.422], [-5.511, 5.234, 16.425], [-10.224, 2.257, 16.359], [-14.906, 5.122, 16.368], [-8.694, 5.143, 16.368], [-13.347, 2.264, 16.359], [-7.063, 2.409, 16.426], [-0.824, 2.406, 16.422], [-11.772, 1.306, 16.871], [-13.346, 4.13, 16.915], [-10.225, 4.141, 16.912], [-3.945, 4.292, 17.03], [-14.942, 1.401, 16.967], [-5.492, 1.503, 17.031], [-2.399, 1.503, 17.03], [-8.642, 1.406, 16.966], [-0.824, 4.239, 17.012], [-7.078, 4.245, 17.012], [-14.953, 5.054, 18.26], [-0.842, 2.32, 18.304], [-2.4, 5.119, 18.316], [-3.956, 2.356, 18.313], [-5.514, 5.121, 18.318], [-7.072, 2.323, 18.307], [-8.646, 5.062, 18.261], [-10.215, 2.26, 18.242], [-11.797, 5.018, 18.175], [-13.382, 2.256, 18.239], [-14.964, 1.344, 18.857], [-0.84, 4.151, 18.91], [-2.407, 1.4, 18.941], [-3.958, 4.18, 18.946], [-5.509, 1.402, 18.942], [-7.077, 4.154, 18.909], [-8.637, 1.349, 18.859], [-10.223, 4.106, 18.806], [-11.798, 1.308, 18.769], [-13.379, 4.099, 18.805], [-13.379, 0.391, 19.376], [-14.954, 3.18, 19.441], [-0.846, 0.433, 19.502], [-2.404, 3.222, 19.545], [-3.96, 0.454, 19.561], [-5.515, 3.224, 19.546], [-7.074, 0.436, 19.503], [-8.65, 3.187, 19.442], [-10.221, 0.396, 19.381], [-11.8, 3.153, 19.355], [-14.99, 1.26, 20.742], [-0.875, 4.051, 20.797], [-2.426, 1.295, 20.836], [-3.967, 4.077, 20.845], [-5.509, 1.298, 20.837], [-7.06, 4.054, 20.798], [-8.628, 1.264, 20.744], [-10.212, 4.016, 20.689], [-11.81, 1.237, 20.658], [-13.407, 4.014, 20.688], [-14.989, 3.088, 21.323], [-0.872, 0.33, 21.392], [-2.425, 3.112, 21.448], [-3.969, 0.352, 21.474], [-5.512, 3.115, 21.45], [-7.067, 0.334, 21.394], [-8.633, 3.093, 21.324], [-10.22, 0.31, 21.244], [-11.811, 3.072, 21.215], [-13.402, 0.306, 21.242], [-13.393, 2.145, 21.834], [-14.971, 4.926, 21.918], [-0.861, 2.158, 22.016], [-2.418, 4.937, 22.073], [-3.97, 2.17, 22.104], [-5.521, 4.94, 22.074], [-7.079, 2.162, 22.016], [-8.651, 4.93, 21.918], [-10.229, 2.148, 21.834], [-11.811, 4.915, 21.796], [-15.013, 3.005, 23.234], [-0.886, 0.241, 23.309], [-2.44, 3.017, 23.365], [-3.974, 0.245, 23.391], [-5.506, 3.019, 23.366], [-7.062, 0.244, 23.31], [-8.618, 3.008, 23.234], [-10.218, 0.225, 23.145], [-11.816, 2.985, 23.108], [-13.414, 0.223, 23.144]]}}, {"contact_face": "(101)", "contact_strains_percent": [2.3, -5.1], "area_angstrom2": 65.2, "formula": "H69Ge43Si42Ti41", "electron_barrier_eV": 0.49, "hole_barrier_eV": 0.55, "interface_energy_J_per_m2": 1.01, "rough_electron_barriers_at_the_semiconductors_upper_and_lower_faces_from_the_field_in_its_middle_eV": [0.55, 0.42], "k_mesh": [6, 2, 1], "largest_force_eV_per_angstrom": 0.075, "relaxation_settled": true, "thickest_mixed_layer_angstrom": 0.8, "contact_atoms": 110, "contact_atoms_over_3.6_angstrom_from_the_semiconductors": 72, "structure_from_the_learned_potential": {"lattice_angstrom": [[0.0, 5.545, 0.0], [-11.762, 0.0, 0.0], [3.385, -1.112, 40.415]], "species": ["Ti", "Ti", "Ti", "Ti", "Ti", "Ti", "Ti", "Ti", "H", "H", "H", "H", "H", "H", "H", "H", "H", "H", "H", "H", "H", "H", "H", "H", "Ti", "Ti", "Ti", "Ti", "Ti", "Ti", "Ti", "Ti", "H", "H", "H", "H", "H", "Si", "Si", "Ge", "Ge", "Ge", "Si", "Ge", "Ge", "Si", "Si", "Si", "Ge", "Si", "Si", "Si", "Ge", "Ge", "Ge", "Si", "Si", "Si", "Ge", "Ge", "Ge", "Si", "Si", "Si", "Ge", "Ge", "Ge", "Si", "Si", "Si", "Ge", "Ge", "Ge", "Si", "Si", "Si", "Ge", "Ge", "Ge", "Si", "Si", "Si", "Ge", "Ge", "Ge", "Si", "Si", "Si", "Ge", "Ge", "Ge", "Si", "Si", "Si", "Ge", "Ge", "Ge", "Ge", "Ge", "Ge", "Si", "Si", "Si", "Ge", "Si", "Si", "Si", "Ge", "Ge", "Si", "Ge", "Ge", "Si", "Si", "Ge", "Ti", "Ge", "Si", "Si", "Ge", "Ge", "Ge", "Si", "Ti", "Ti", "Ti", "Ti", "Ti", "Ti", "Ti", "Ti", "H", "H", "H", "H", "H", "H", "H", "H", "H", "H", "H", "H", "H", "H", "H", "H", "Ti", "Ti", "Ti", "Ti", "Ti", "Ti", "Ti", "Ti", "H", "H", "H", "H", "H", "H", "H", "H", "H", "H", "H", "H", "H", "H", "H", "H", "Ti", "Ti", "Ti", "Ti", "Ti", "Ti", "Ti", "Ti", "H", "H", "H", "H", "H", "H", "H", "H", "H", "H", "H", "H", "H", "H", "H", "H"], "cartesian_positions_angstrom": [[-10.764, 1.928, -16.649], [-4.892, 1.949, -16.607], [-6.384, 4.709, -16.612], [-0.48, 4.736, -16.609], [-9.283, 4.69, -16.646], [-3.408, 4.75, -16.583], [-7.835, 1.935, -16.621], [-1.944, 1.973, -16.577], [-10.768, 3.724, -16.012], [-4.889, 3.747, -15.989], [-6.362, 0.955, -15.917], [-9.303, 0.936, -15.938], [-7.834, 3.702, -15.925], [-1.943, 3.76, -15.88], [-0.469, 0.983, -15.878], [-3.419, 0.997, -15.856], [-10.715, 1.888, -14.732], [-4.94, 1.894, -14.7], [-1.944, 1.894, -14.689], [-0.475, 4.745, -14.701], [-3.416, 4.754, -14.68], [-9.18, 4.643, -14.7], [-6.477, 4.649, -14.679], [-7.827, 1.833, -14.67], [-4.914, 3.75, -14.1], [-10.741, 3.74, -14.121], [-6.354, 0.891, -14.015], [-9.302, 0.885, -14.033], [-0.477, 0.962, -13.946], [-1.944, 3.787, -13.922], [-3.405, 0.97, -13.922], [-7.83, 3.545, -13.921], [-3.444, 2.774, -13.827], [-0.448, 2.765, -13.826], [-4.913, 5.528, -13.347], [-10.74, 5.519, -13.364], [-1.939, 5.549, -13.276], [-5.996, 2.706, -12.004], [-9.668, 2.697, -12.016], [-7.831, 4.562, -11.742], [-3.797, 4.016, -11.719], [-0.092, 4.008, -11.731], [-1.953, 2.417, -11.696], [-5.858, 1.449, -9.898], [-9.809, 1.448, -9.902], [-11.715, 5.49, -9.841], [-3.95, 5.496, -9.834], [-7.834, 0.116, -9.713], [-1.949, 1.235, -9.677], [-5.87, 2.774, -7.879], [-9.802, 2.772, -7.882], [-1.954, 2.776, -7.832], [-3.93, 4.158, -7.84], [-11.737, 4.157, -7.842], [-7.835, 4.157, -7.838], [0.005, 0.004, -5.884], [-7.839, -0.002, -5.878], [-3.92, 0.005, -5.883], [-1.956, 1.389, -5.874], [-9.794, 1.39, -5.901], [-5.882, 1.39, -5.901], [-9.802, 2.772, -3.921], [-5.881, 2.772, -3.921], [-1.96, 2.772, -3.921], [0.0, 4.158, -3.921], [-7.841, 4.158, -3.921], [-3.921, 4.158, -3.921], [-7.841, 0.0, -1.96], [-3.921, 0.0, -1.96], [0.0, 0.0, -1.96], [-9.802, 1.386, -1.96], [-5.881, 1.386, -1.96], [-1.96, 1.386, -1.96], [-5.881, 2.772, 0.0], [-1.96, 2.772, 0.0], [-9.802, 2.772, 0.0], [-7.841, 4.158, 0.0], [-3.921, 4.158, 0.0], [0.0, 4.158, 0.0], [-3.921, 0.0, 1.96], [0.0, 0.0, 1.96], [-7.841, 0.0, 1.96], [-5.881, 1.386, 1.96], [-1.96, 1.386, 1.96], [-9.802, 1.386, 1.96], [-1.96, 2.772, 3.921], [-9.802, 2.772, 3.921], [-5.881, 2.772, 3.921], [-3.921, 4.158, 3.921], [0.0, 4.158, 3.921], [-7.841, 4.158, 3.921], [-0.005, -0.004, 5.881], [-7.85, 0.001, 5.884], [-3.923, 0.003, 5.883], [-1.96, 1.386, 5.892], [-9.809, 1.387, 5.894], [-5.885, 1.387, 5.88], [-11.768, 4.162, 7.846], [-3.91, 4.156, 7.843], [-7.866, 4.157, 7.847], [-5.889, 2.785, 7.834], [-1.964, 2.766, 7.869], [-9.815, 2.765, 7.873], [-5.889, 1.318, 9.734], [-11.776, 5.561, 9.801], [-3.92, 5.534, 9.811], [-7.863, 5.542, 9.811], [-1.967, 1.396, 9.864], [-9.82, 1.398, 9.872], [-5.893, 2.642, 11.676], [-7.771, 4.109, 11.719], [-4.01, 4.104, 11.722], [-9.88, 2.906, 11.793], [-1.919, 2.882, 11.798], [-0.033, 4.408, 11.9], [-0.04, 1.125, 13.422], [-5.883, 1.622, 13.845], [-7.27, 4.971, 13.933], [-4.436, 4.973, 13.941], [-9.602, 2.441, 14.165], [-9.83, 5.299, 14.176], [-2.187, 2.439, 14.178], [-1.949, 5.311, 14.25], [-0.027, 3.932, 15.755], [-5.886, 3.852, 15.842], [-7.491, 1.144, 15.876], [-4.278, 1.148, 15.877], [-2.985, 3.987, 16.072], [-8.789, 3.987, 16.072], [-1.404, 1.215, 16.284], [-10.382, 1.225, 16.286], [-5.888, 0.176, 16.499], [-7.348, 2.899, 16.599], [-4.43, 2.898, 16.602], [-10.361, 3.076, 16.744], [-1.431, 3.068, 16.75], [-11.77, 5.606, 16.774], [-8.868, 0.211, 16.782], [-2.919, 0.21, 16.795], [-5.898, 3.859, 17.805], [-4.431, 1.103, 17.839], [-7.364, 1.104, 17.838], [-0.019, 3.931, 17.937], [-8.83, 3.922, 17.984], [-2.966, 3.921, 17.991], [-10.31, 1.149, 18.146], [-1.488, 1.143, 18.148], [-5.9, 0.103, 18.486], [-4.446, 2.882, 18.55], [-7.354, 2.883, 18.553], [-10.322, 2.974, 18.674], [-1.477, 2.97, 18.675], [-8.796, 0.16, 18.672], [-3.004, 0.158, 18.676], [-0.018, 0.128, 18.711], [-5.901, 1.874, 19.216], [-4.47, 4.664, 19.259], [-7.334, 4.666, 19.256], [-2.973, 1.954, 19.311], [-8.83, 1.957, 19.314], [-10.281, 4.74, 19.36], [-1.519, 4.737, 19.357], [-0.019, 1.958, 19.361], [-10.313, 2.886, 20.588], [-0.028, 0.105, 20.616], [-1.503, 2.876, 20.587], [-2.982, 0.086, 20.573], [-4.447, 2.84, 20.483], [-5.908, 0.056, 20.44], [-7.37, 2.841, 20.484], [-8.835, 0.094, 20.572], [-10.308, 4.676, 21.269], [-0.027, 1.904, 21.263], [-1.512, 4.665, 21.265], [-2.985, 1.88, 21.22], [-4.46, 4.625, 21.18], [-5.91, 1.836, 21.147], [-7.363, 4.625, 21.176], [-8.838, 1.889, 21.226], [-8.836, 3.671, 21.895], [-10.311, 0.92, 21.918], [-0.027, 3.692, 21.922], [-1.507, 0.912, 21.904], [-2.988, 3.662, 21.891], [-4.452, 0.869, 21.869], [-5.911, 3.616, 21.851], [-7.37, 0.869, 21.854], [-10.32, 4.621, 23.17], [-0.031, 1.842, 23.164], [-1.513, 4.593, 23.162], [-2.982, 1.81, 23.127], [-4.448, 4.584, 23.109], [-5.91, 1.793, 23.074], [-7.373, 4.574, 23.101], [-8.851, 1.83, 23.133]]}, "structure_relaxed_in_r2scan": {"lattice_angstrom": [[0.0, 5.545, 0.0], [-11.762, 0.0, 0.0], [3.392, -1.044, 40.438]], "species": ["Ti", "Ti", "Ti", "Ti", "Ti", "Ti", "Ti", "Ti", "H", "H", "H", "H", "H", "H", "H", "H", "H", "H", "H", "H", "H", "H", "H", "H", "Ti", "Ti", "Ti", "Ti", "Ti", "Ti", "Ti", "Ti", "H", "H", "H", "H", "H", "Si", "Si", "Ge", "Ge", "Ge", "Si", "Ge", "Ge", "Si", "Si", "Si", "Ge", "Si", "Si", "Si", "Ge", "Ge", "Ge", "Si", "Si", "Si", "Ge", "Ge", "Ge", "Si", "Si", "Si", "Ge", "Ge", "Ge", "Si", "Si", "Si", "Ge", "Ge", "Ge", "Si", "Si", "Si", "Ge", "Ge", "Ge", "Si", "Si", "Si", "Ge", "Ge", "Ge", "Si", "Si", "Si", "Ge", "Ge", "Ge", "Si", "Si", "Si", "Ge", "Ge", "Ge", "Ge", "Ge", "Ge", "Si", "Si", "Si", "Ge", "Si", "Si", "Si", "Ge", "Ge", "Si", "Ge", "Ge", "Si", "Si", "Ge", "Ti", "Ge", "Si", "Si", "Ge", "Ge", "Ge", "Si", "Ti", "Ti", "Ti", "Ti", "Ti", "Ti", "Ti", "Ti", "H", "H", "H", "H", "H", "H", "H", "H", "H", "H", "H", "H", "H", "H", "H", "H", "Ti", "Ti", "Ti", "Ti", "Ti", "Ti", "Ti", "Ti", "H", "H", "H", "H", "H", "H", "H", "H", "H", "H", "H", "H", "H", "H", "H", "H", "Ti", "Ti", "Ti", "Ti", "Ti", "Ti", "Ti", "Ti", "H", "H", "H", "H", "H", "H", "H", "H", "H", "H", "H", "H", "H", "H", "H", "H"], "cartesian_positions_angstrom": [[-10.761, 1.902, -16.609], [-4.9, 1.909, -16.591], [-6.38, 4.68, -16.61], [-0.482, 4.704, -16.586], [-9.286, 4.674, -16.628], [-3.412, 4.709, -16.572], [-7.835, 1.901, -16.621], [-1.945, 1.927, -16.561], [-10.768, 3.707, -15.97], [-4.892, 3.715, -15.96], [-6.374, 0.919, -15.904], [-9.291, 0.911, -15.914], [-7.834, 3.676, -15.923], [-1.946, 3.723, -15.881], [-0.472, 0.955, -15.871], [-3.42, 0.96, -15.863], [-10.717, 1.88, -14.688], [-4.944, 1.88, -14.676], [-1.948, 1.878, -14.65], [-0.481, 4.7, -14.688], [-3.417, 4.701, -14.679], [-9.21, 4.634, -14.69], [-6.451, 4.635, -14.679], [-7.83, 1.812, -14.662], [-4.924, 3.722, -14.057], [-10.736, 3.725, -14.065], [-6.378, 0.869, -13.981], [-9.284, 0.869, -13.991], [-0.454, 0.92, -13.911], [-1.949, 3.729, -13.908], [-3.442, 0.92, -13.905], [-7.832, 3.519, -13.943], [-3.463, 2.732, -13.686], [-0.433, 2.732, -13.691], [-4.945, 5.499, -13.279], [-10.714, 5.5, -13.283], [-1.947, 5.505, -13.273], [-6.059, 2.611, -12.052], [-9.605, 2.614, -12.056], [-7.838, 4.763, -11.894], [-3.833, 4.003, -11.714], [-0.07, 4.001, -11.72], [-1.952, 2.433, -11.664], [-5.879, 1.487, -9.885], [-9.793, 1.488, -9.887], [-11.703, 5.516, -9.843], [-3.968, 5.518, -9.84], [-7.837, 0.112, -9.738], [-1.954, 1.24, -9.652], [-5.875, 2.788, -7.857], [-9.8, 2.787, -7.858], [-1.956, 2.793, -7.828], [-3.937, 4.174, -7.844], [-11.737, 4.174, -7.845], [-7.838, 4.174, -7.85], [0.004, 0.01, -5.882], [-7.839, 0.002, -5.88], [-3.919, 0.011, -5.881], [-1.958, 1.399, -5.873], [-9.794, 1.393, -5.894], [-5.884, 1.393, -5.894], [-9.802, 2.772, -3.921], [-5.881, 2.772, -3.921], [-1.96, 2.772, -3.921], [0.0, 4.158, -3.921], [-7.841, 4.158, -3.921], [-3.921, 4.158, -3.921], [-7.841, 0.0, -1.96], [-3.921, 0.0, -1.96], [0.0, 0.0, -1.96], [-9.802, 1.386, -1.96], [-5.881, 1.386, -1.96], [-1.96, 1.386, -1.96], [-5.881, 2.772, 0.0], [-1.96, 2.772, 0.0], [-9.802, 2.772, 0.0], [-7.841, 4.158, 0.0], [-3.921, 4.158, 0.0], [0.0, 4.158, 0.0], [-3.921, 0.0, 1.96], [0.0, 0.0, 1.96], [-7.841, 0.0, 1.96], [-5.881, 1.386, 1.96], [-1.96, 1.386, 1.96], [-9.802, 1.386, 1.96], [-1.96, 2.772, 3.921], [-9.802, 2.772, 3.921], [-5.881, 2.772, 3.921], [-3.921, 4.158, 3.921], [0.0, 4.158, 3.921], [-7.841, 4.158, 3.921], [-0.001, -0.003, 5.879], [-7.848, 0.005, 5.88], [-3.917, 0.007, 5.878], [-1.955, 1.391, 5.893], [-9.809, 1.392, 5.893], [-5.883, 1.391, 5.878], [-11.763, 4.17, 7.847], [-3.905, 4.163, 7.833], [-7.863, 4.164, 7.837], [-5.883, 2.8, 7.822], [-1.957, 2.775, 7.864], [-9.81, 2.772, 7.868], [-5.883, 1.339, 9.712], [-11.768, 5.571, 9.8], [-3.923, 5.549, 9.786], [-7.845, 5.555, 9.789], [-1.966, 1.405, 9.855], [-9.808, 1.409, 9.865], [-5.882, 2.646, 11.669], [-7.741, 4.144, 11.709], [-4.02, 4.143, 11.712], [-9.832, 2.919, 11.772], [-1.944, 2.895, 11.774], [-0.025, 4.398, 11.892], [-0.048, 1.091, 13.445], [-5.886, 1.628, 13.853], [-7.237, 4.928, 13.955], [-4.492, 4.926, 13.964], [-9.585, 2.385, 14.142], [-9.858, 5.214, 14.164], [-2.231, 2.382, 14.154], [-1.942, 5.234, 14.214], [-0.036, 3.939, 15.828], [-5.892, 3.838, 15.86], [-7.474, 1.122, 15.895], [-4.301, 1.124, 15.898], [-3.045, 3.969, 16.031], [-8.74, 3.962, 16.035], [-1.41, 1.189, 16.223], [-10.38, 1.196, 16.226], [-5.893, 0.15, 16.528], [-7.337, 2.865, 16.591], [-4.448, 2.867, 16.594], [-10.323, 3.032, 16.702], [-1.482, 3.022, 16.708], [-11.774, 5.621, 16.758], [-8.865, 0.174, 16.734], [-2.924, 0.175, 16.746], [-5.902, 3.843, 17.828], [-4.439, 1.095, 17.848], [-7.362, 1.097, 17.846], [-0.02, 3.922, 17.892], [-8.833, 3.9, 17.951], [-2.968, 3.9, 17.954], [-10.31, 1.122, 18.079], [-1.488, 1.12, 18.08], [-5.904, 0.092, 18.51], [-4.44, 2.879, 18.564], [-7.365, 2.879, 18.567], [-10.33, 2.946, 18.64], [-1.471, 2.945, 18.636], [-8.797, 0.144, 18.641], [-3.004, 0.143, 18.639], [-0.017, 0.119, 18.681], [-5.903, 1.887, 19.237], [-4.46, 4.666, 19.266], [-7.346, 4.666, 19.272], [-2.967, 1.94, 19.299], [-8.837, 1.94, 19.309], [-10.288, 4.716, 19.328], [-1.512, 4.715, 19.321], [-0.02, 1.939, 19.348], [-10.311, 2.88, 20.572], [-0.022, 0.108, 20.596], [-1.496, 2.873, 20.567], [-2.974, 0.094, 20.557], [-4.442, 2.854, 20.502], [-5.907, 0.076, 20.479], [-7.373, 2.858, 20.51], [-8.838, 0.1, 20.563], [-10.31, 4.671, 21.26], [-0.022, 1.902, 21.262], [-1.499, 4.663, 21.246], [-2.974, 1.888, 21.221], [-4.451, 4.643, 21.193], [-5.909, 1.862, 21.181], [-7.364, 4.646, 21.203], [-8.84, 1.893, 21.238], [-8.836, 3.682, 21.917], [-10.311, 0.919, 21.939], [-0.024, 3.692, 21.935], [-1.501, 0.913, 21.92], [-2.977, 3.676, 21.901], [-4.444, 0.89, 21.888], [-5.908, 3.652, 21.882], [-7.371, 0.892, 21.896], [-10.316, 4.645, 23.187], [-0.028, 1.86, 23.191], [-1.505, 4.624, 23.169], [-2.975, 1.841, 23.148], [-4.44, 4.617, 23.13], [-5.906, 1.836, 23.122], [-7.371, 4.618, 23.141], [-8.844, 1.856, 23.172]]}}, {"contact_face": "(110)", "contact_strains_percent": [4.7, -5.6], "area_angstrom2": 65.2, "formula": "H70Ge40Si42Ti42", "electron_barrier_eV": 0.56, "hole_barrier_eV": 0.47, "interface_energy_J_per_m2": 0.95, "k_mesh": [4, 4, 1], "largest_force_eV_per_angstrom": 0.026, "relaxation_settled": true, "thickest_mixed_layer_angstrom": 0.0, "contact_atoms": 112, "contact_atoms_over_3.6_angstrom_from_the_semiconductors": 70, "structure_from_the_learned_potential": {"lattice_angstrom": [[3.921, 5.545, 0.0], [-7.841, 5.545, 0.0], [1.109, -1.954, 39.134]], "species": ["Ti", "Ti", "Ti", "Ti", "Ti", "Ti", "Ti", "H", "H", "H", "H", "H", "H", "H", "H", "H", "H", "H", "H", "H", "H", "Ti", "Ti", "Ti", "Ti", "Ti", "Ti", "Ti", "Si", "Ge", "Si", "Si", "Ge", "Ge", "Si", "Ge", "Ge", "Si", "Ge", "Si", "Ge", "Si", "Si", "Si", "Ge", "Ge", "Si", "Ge", "Si", "Si", "Si", "Ge", "Ge", "Ge", "Si", "Si", "Si", "Ge", "Ge", "Ge", "Si", "Si", "Si", "Ge", "Ge", "Ge", "Si", "Si", "Si", "Ge", "Ge", "Ge", "Si", "Si", "Si", "Ge", "Ge", "Ge", "Si", "Si", "Si", "Ge", "Ge", "Ge", "Si", "Si", "Si", "Ge", "Ge", "Ge", "Ge", "Si", "Ge", "Ge", "Si", "Si", "Si", "Ge", "Ge", "Ge", "Si", "Si", "Ge", "Si", "Ge", "Ge", "Si", "Si", "Si", "Si", "Ti", "Ti", "Ti", "Ti", "Ti", "Ti", "Ti", "H", "H", "H", "H", "H", "H", "H", "H", "H", "H", "H", "H", "H", "H", "Ti", "Ti", "Ti", "Ti", "Ti", "Ti", "Ti", "H", "H", "H", "H", "H", "H", "H", "H", "H", "H", "H", "H", "H", "H", "Ti", "Ti", "Ti", "Ti", "Ti", "Ti", "Ti", "H", "H", "H", "H", "H", "H", "H", "H", "H", "H", "H", "H", "H", "H", "Ti", "Ti", "Ti", "Ti", "Ti", "Ti", "Ti", "H", "H", "H", "H", "H", "H", "H", "H", "H", "H", "H", "H", "H", "H"], "cartesian_positions_angstrom": [[-1.258, 1.87, -16.228], [-0.702, 4.977, -16.221], [-0.158, 8.196, -16.202], [2.114, 4.197, -16.167], [-3.542, 5.791, -16.127], [-6.258, 6.613, -16.119], [-2.945, 8.978, -16.11], [-0.422, 6.566, -15.189], [2.377, 5.841, -15.182], [-0.973, 3.419, -15.094], [-3.195, 7.36, -15.04], [-6.602, 5.043, -15.029], [-3.875, 4.213, -15.04], [0.142, 1.539, -15.017], [-5.926, 8.178, -15.0], [-2.1, 5.34, -15.01], [-2.657, 2.266, -15.018], [0.68, 4.574, -14.995], [-1.551, 8.498, -14.921], [-4.322, 9.452, -14.896], [-4.892, 6.208, -14.829], [0.972, 6.204, -13.985], [-1.767, 6.823, -13.898], [3.737, 5.625, -13.888], [-2.387, 3.841, -13.896], [0.417, 2.997, -13.84], [-5.343, 4.481, -13.729], [-4.428, 7.907, -13.717], [-0.008, 8.042, -12.471], [1.992, 4.353, -12.41], [-6.24, 6.804, -12.275], [-1.443, 1.975, -12.223], [-3.554, 5.554, -12.181], [-0.68, 4.89, -12.123], [-2.25, 8.005, -11.727], [-3.483, 9.99, -11.653], [2.021, 6.855, -9.921], [-0.069, 5.61, -9.892], [-5.918, 6.88, -9.818], [-3.882, 5.637, -9.783], [-1.974, 7.02, -9.576], [-3.891, 11.025, -9.569], [-1.942, 2.741, -7.953], [1.924, 2.772, -7.892], [-0.016, 4.17, -7.935], [-3.868, 4.16, -7.876], [-1.925, 8.393, -7.701], [-3.947, 9.636, -7.693], [-3.905, 5.551, -5.9], [-7.864, 5.57, -5.837], [0.012, 5.522, -5.916], [-1.932, 6.914, -5.84], [-5.889, 6.93, -5.908], [1.95, 6.954, -5.919], [-1.96, 8.317, -3.921], [-5.881, 8.317, -3.921], [-1.96, 2.772, -3.921], [-3.921, 4.158, -3.921], [-3.921, 9.703, -3.921], [0.0, 4.158, -3.921], [-3.921, 5.545, -1.96], [0.0, 0.0, -1.96], [0.0, 5.545, -1.96], [-1.96, 6.931, -1.96], [-5.881, 6.931, -1.96], [1.96, 6.931, -1.96], [-1.96, 8.317, 0.0], [-5.881, 8.317, 0.0], [-1.96, 2.772, 0.0], [-3.921, 4.158, 0.0], [-3.921, 9.703, 0.0], [0.0, 4.158, 0.0], [-3.921, 5.545, 1.96], [-7.841, 5.545, 1.96], [0.0, 5.545, 1.96], [-1.96, 6.931, 1.96], [-5.881, 6.931, 1.96], [1.96, 6.931, 1.96], [-1.96, 8.317, 3.921], [1.96, 2.772, 3.921], [-1.96, 2.772, 3.921], [-3.921, 4.158, 3.921], [-3.921, 9.703, 3.921], [0.0, 4.158, 3.921], [-3.913, 5.546, 5.913], [-7.867, 5.563, 5.841], [0.007, 5.521, 5.913], [-1.938, 6.91, 5.839], [-5.895, 6.927, 5.91], [1.946, 6.948, 5.907], [-3.954, 9.621, 7.695], [-1.932, 8.383, 7.704], [-3.886, 4.166, 7.905], [-0.02, 4.167, 7.929], [-1.955, 2.756, 7.919], [1.915, 2.76, 7.899], [-3.894, 11.006, 9.573], [-1.999, 7.004, 9.577], [2.01, 6.831, 9.837], [-5.919, 6.858, 9.821], [-0.083, 5.612, 9.883], [-3.886, 5.609, 9.864], [-3.574, 9.958, 11.666], [-2.303, 7.986, 11.719], [-0.591, 4.916, 12.133], [-1.386, 1.994, 12.152], [-3.599, 5.654, 12.242], [-6.209, 6.806, 12.277], [-0.062, 8.081, 12.478], [1.984, 4.375, 12.505], [-5.357, 4.505, 13.718], [-4.438, 7.944, 13.714], [-2.416, 3.896, 13.849], [0.429, 3.015, 13.859], [-1.789, 6.825, 13.889], [3.738, 5.625, 13.897], [0.975, 6.232, 13.982], [-4.908, 6.222, 14.835], [-4.333, 9.479, 14.912], [-1.569, 8.515, 14.914], [-2.666, 2.311, 14.991], [0.678, 4.602, 14.993], [-2.118, 5.354, 15.007], [0.133, 1.55, 15.014], [-5.929, 8.205, 15.016], [-3.889, 4.242, 15.022], [-6.608, 5.057, 15.034], [-3.209, 7.383, 15.04], [-0.996, 3.456, 15.065], [-0.429, 6.588, 15.175], [2.372, 5.866, 15.177], [-2.952, 8.992, 16.112], [-6.269, 6.629, 16.119], [-3.554, 5.813, 16.122], [2.105, 4.225, 16.181], [-0.17, 8.22, 16.184], [-0.715, 5.004, 16.21], [-1.273, 1.904, 16.212], [-0.996, 3.455, 17.272], [2.367, 5.83, 17.241], [1.815, 2.647, 17.222], [-3.799, 4.25, 17.222], [-0.438, 6.618, 17.242], [-6.591, 5.04, 17.192], [-3.231, 7.398, 17.194], [0.162, 1.46, 17.361], [-4.326, 9.38, 17.362], [-4.914, 6.217, 17.347], [-2.691, 2.277, 17.392], [0.706, 4.629, 17.389], [-1.58, 8.6, 17.364], [-2.147, 5.441, 17.366], [0.962, 6.226, 18.443], [0.418, 3.043, 18.439], [3.775, 5.422, 18.417], [-1.843, 7.019, 18.427], [-2.41, 3.866, 18.446], [-4.621, 7.793, 18.414], [-5.203, 4.64, 18.415], [-2.693, 2.276, 19.5], [0.678, 4.637, 19.501], [0.13, 1.458, 19.495], [-1.555, 8.601, 19.493], [-2.119, 5.442, 19.505], [-4.342, 9.376, 19.488], [-4.896, 6.21, 19.49], [2.375, 5.821, 19.628], [1.824, 2.641, 19.628], [-6.593, 5.021, 19.628], [-0.443, 6.629, 19.642], [-0.994, 3.46, 19.632], [-3.236, 7.408, 19.64], [-3.812, 4.255, 19.642], [-0.724, 5.042, 20.71], [-1.286, 1.876, 20.684], [2.091, 4.232, 20.685], [-3.507, 5.828, 20.72], [-0.169, 8.218, 20.715], [-6.298, 6.6, 20.685], [-2.946, 8.99, 20.707], [-0.467, 6.63, 21.766], [-1.028, 3.457, 21.764], [2.352, 5.831, 21.732], [-3.211, 7.41, 21.777], [-3.794, 4.247, 21.785], [1.831, 2.637, 21.744], [-6.554, 5.022, 21.766], [0.687, 4.634, 21.884], [0.13, 1.469, 21.854], [-4.352, 9.384, 21.893], [-2.115, 5.429, 21.939], [-2.68, 2.276, 21.9], [-4.909, 6.219, 21.916], [-1.554, 8.616, 21.941]]}, "structure_relaxed_in_r2scan": {"lattice_angstrom": [[3.921, 5.545, 0.0], [-7.841, 5.545, 0.0], [1.141, -1.935, 38.989]], "species": ["Ti", "Ti", "Ti", "Ti", "Ti", "Ti", "Ti", "H", "H", "H", "H", "H", "H", "H", "H", "H", "H", "H", "H", "H", "H", "Ti", "Ti", "Ti", "Ti", "Ti", "Ti", "Ti", "Si", "Ge", "Si", "Si", "Ge", "Ge", "Si", "Ge", "Ge", "Si", "Ge", "Si", "Ge", "Si", "Si", "Si", "Ge", "Ge", "Si", "Ge", "Si", "Si", "Si", "Ge", "Ge", "Ge", "Si", "Si", "Si", "Ge", "Ge", "Ge", "Si", "Si", "Si", "Ge", "Ge", "Ge", "Si", "Si", "Si", "Ge", "Ge", "Ge", "Si", "Si", "Si", "Ge", "Ge", "Ge", "Si", "Si", "Si", "Ge", "Ge", "Ge", "Si", "Si", "Si", "Ge", "Ge", "Ge", "Ge", "Si", "Ge", "Ge", "Si", "Si", "Si", "Ge", "Ge", "Ge", "Si", "Si", "Ge", "Si", "Ge", "Ge", "Si", "Si", "Si", "Si", "Ti", "Ti", "Ti", "Ti", "Ti", "Ti", "Ti", "H", "H", "H", "H", "H", "H", "H", "H", "H", "H", "H", "H", "H", "H", "Ti", "Ti", "Ti", "Ti", "Ti", "Ti", "Ti", "H", "H", "H", "H", "H", "H", "H", "H", "H", "H", "H", "H", "H", "H", "Ti", "Ti", "Ti", "Ti", "Ti", "Ti", "Ti", "H", "H", "H", "H", "H", "H", "H", "H", "H", "H", "H", "H", "H", "H", "Ti", "Ti", "Ti", "Ti", "Ti", "Ti", "Ti", "H", "H", "H", "H", "H", "H", "H", "H", "H", "H", "H", "H", "H", "H"], "cartesian_positions_angstrom": [[-1.288, 1.83, -16.144], [-0.738, 4.976, -16.154], [-0.175, 8.167, -16.113], [2.079, 4.188, -16.091], [-3.573, 5.777, -16.08], [-6.29, 6.588, -16.062], [-2.97, 8.97, -16.029], [-0.434, 6.547, -15.108], [2.338, 5.801, -15.08], [-1.011, 3.404, -15.07], [-3.218, 7.335, -15.011], [-6.647, 5.048, -14.961], [-3.894, 4.205, -14.977], [0.116, 1.484, -14.921], [-5.976, 8.168, -14.95], [-2.145, 5.34, -14.94], [-2.683, 2.219, -14.937], [0.657, 4.568, -14.921], [-1.581, 8.494, -14.857], [-4.355, 9.44, -14.825], [-4.922, 6.196, -14.77], [0.936, 6.15, -13.873], [-1.8, 6.841, -13.873], [3.678, 5.573, -13.801], [-2.393, 3.809, -13.872], [0.346, 3.004, -13.829], [-5.368, 4.498, -13.688], [-4.447, 7.868, -13.714], [-0.025, 8.072, -12.395], [1.894, 4.165, -12.078], [-6.275, 6.905, -12.207], [-1.476, 1.921, -12.18], [-3.567, 5.55, -12.163], [-0.714, 4.9, -12.117], [-2.248, 8.004, -11.668], [-3.484, 9.97, -11.624], [2.023, 6.864, -9.864], [-0.048, 5.578, -9.87], [-5.911, 6.881, -9.78], [-3.874, 5.651, -9.756], [-1.945, 7.0, -9.528], [-3.88, 11.026, -9.539], [-1.943, 2.749, -7.908], [1.926, 2.773, -7.868], [-0.013, 4.166, -7.908], [-3.871, 4.162, -7.868], [-1.924, 8.398, -7.678], [-3.947, 9.631, -7.679], [-3.904, 5.555, -5.901], [-7.862, 5.562, -5.832], [0.01, 5.525, -5.907], [-1.931, 6.916, -5.831], [-5.891, 6.926, -5.903], [1.953, 6.947, -5.904], [-1.96, 8.317, -3.921], [-5.881, 8.317, -3.921], [-1.96, 2.772, -3.921], [-3.921, 4.158, -3.921], [-3.921, 9.703, -3.921], [0.0, 4.158, -3.921], [-3.921, 5.545, -1.96], [0.0, 0.0, -1.96], [0.0, 5.545, -1.96], [-1.96, 6.931, -1.96], [-5.881, 6.931, -1.96], [1.96, 6.931, -1.96], [-1.96, 8.317, 0.0], [-5.881, 8.317, 0.0], [-1.96, 2.772, 0.0], [-3.921, 4.158, 0.0], [-3.921, 9.703, 0.0], [0.0, 4.158, 0.0], [-3.921, 5.545, 1.96], [-7.841, 5.545, 1.96], [0.0, 5.545, 1.96], [-1.96, 6.931, 1.96], [-5.881, 6.931, 1.96], [1.96, 6.931, 1.96], [-1.96, 8.317, 3.921], [1.96, 2.772, 3.921], [-1.96, 2.772, 3.921], [-3.921, 4.158, 3.921], [-3.921, 9.703, 3.921], [0.0, 4.158, 3.921], [-3.91, 5.548, 5.914], [-7.865, 5.558, 5.837], [0.007, 5.526, 5.905], [-1.938, 6.913, 5.836], [-5.894, 6.924, 5.909], [1.95, 6.946, 5.9], [-3.952, 9.619, 7.684], [-1.929, 8.386, 7.69], [-3.886, 4.17, 7.902], [-0.012, 4.165, 7.905], [-1.953, 2.764, 7.891], [1.921, 2.76, 7.886], [-3.891, 11.016, 9.543], [-1.984, 6.998, 9.552], [2.013, 6.847, 9.806], [-5.917, 6.867, 9.81], [-0.07, 5.601, 9.848], [-3.887, 5.617, 9.839], [-3.583, 9.94, 11.633], [-2.289, 7.995, 11.687], [-0.585, 4.916, 12.11], [-1.391, 1.997, 12.124], [-3.6, 5.613, 12.22], [-6.216, 6.87, 12.244], [-0.05, 8.178, 12.381], [1.962, 4.288, 12.392], [-5.374, 4.537, 13.709], [-4.433, 7.922, 13.708], [-2.378, 3.89, 13.85], [0.388, 3.027, 13.861], [-1.791, 6.838, 13.854], [3.728, 5.615, 13.848], [0.972, 6.233, 13.884], [-4.909, 6.228, 14.8], [-4.326, 9.486, 14.859], [-1.574, 8.516, 14.863], [-2.661, 2.29, 14.935], [0.676, 4.628, 14.936], [-2.123, 5.376, 14.96], [0.139, 1.528, 14.959], [-5.946, 8.21, 14.984], [-3.875, 4.247, 14.983], [-6.62, 5.086, 15.006], [-3.199, 7.368, 15.014], [-0.997, 3.458, 15.066], [-0.421, 6.594, 15.106], [2.363, 5.861, 15.105], [-2.95, 9.0, 16.046], [-6.267, 6.636, 16.09], [-3.556, 5.818, 16.092], [2.097, 4.242, 16.115], [-0.16, 8.212, 16.115], [-0.709, 5.024, 16.164], [-1.274, 1.887, 16.163], [-0.994, 3.457, 17.21], [2.37, 5.831, 17.19], [1.821, 2.666, 17.174], [-3.802, 4.243, 17.171], [-0.436, 6.625, 17.19], [-6.593, 5.046, 17.147], [-3.227, 7.407, 17.148], [0.158, 1.466, 17.308], [-4.33, 9.393, 17.287], [-4.912, 6.226, 17.303], [-2.689, 2.273, 17.324], [0.705, 4.639, 17.324], [-1.573, 8.604, 17.288], [-2.14, 5.443, 17.311], [0.965, 6.23, 18.388], [0.421, 3.055, 18.384], [3.78, 5.426, 18.364], [-1.84, 7.026, 18.37], [-2.411, 3.858, 18.387], [-4.615, 7.808, 18.354], [-5.2, 4.639, 18.355], [-2.687, 2.276, 19.448], [0.684, 4.643, 19.445], [0.133, 1.468, 19.44], [-1.554, 8.606, 19.435], [-2.117, 5.442, 19.442], [-4.339, 9.386, 19.43], [-4.898, 6.22, 19.433], [2.374, 5.825, 19.564], [1.824, 2.649, 19.56], [-6.587, 5.032, 19.566], [-0.441, 6.631, 19.576], [-0.995, 3.459, 19.567], [-3.23, 7.414, 19.573], [-3.807, 4.256, 19.575], [-0.723, 5.048, 20.64], [-1.282, 1.87, 20.625], [2.097, 4.238, 20.619], [-3.505, 5.836, 20.65], [-0.169, 8.212, 20.649], [-6.293, 6.612, 20.624], [-2.943, 8.994, 20.639], [-0.456, 6.63, 21.716], [-1.023, 3.463, 21.693], [2.361, 5.827, 21.681], [-3.21, 7.415, 21.721], [-3.796, 4.251, 21.705], [1.828, 2.651, 21.686], [-6.558, 5.027, 21.701], [0.69, 4.642, 21.81], [0.132, 1.465, 21.796], [-4.348, 9.384, 21.822], [-2.111, 5.437, 21.858], [-2.684, 2.268, 21.829], [-4.901, 6.225, 21.843], [-1.554, 8.618, 21.863]]}}], "notes_on_the_results": {"notes": ["the search could add or remove atoms at the chemical potentials given, as if from a reservoir, and the interface energy includes what that gained; had the two crystals been their only source, with pure elements left over, the same cells would give 1.68 J/m², or less if those elements reacted in turn", "the learned potential has this contact's own cell up to 6% from r²SCAN's, so its choice of cells, and the strain energy that the interface energy rests on, are less sure"]}, "run_times": ["structure search with the learned potential PET-MAD, 8 runs (129 to 273 atoms): 490 to 1,987 s each on 16 vCPUs (AMD EPYC, Intel Xeon).", "r²SCAN relaxation in our DFT code, 4 runs (194 to 273 atoms): 178 to 556 s each on 16 vCPUs (AMD EPYC, Intel Xeon).", "r²SCAN single point in our DFT code (251 atoms): 642 s on 16 vCPUs (AMD EPYC).", "r²SCAN single point in our DFT code (273 atoms): 255 s on 60 vCPUs (AMD EPYC).", "r²SCAN single point in our DFT code, 2 runs (194 to 195 atoms): 204 to 295 s each on 16 vCPUs (Intel Xeon)."]}